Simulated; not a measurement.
{"formula": "Rh3IrZn2", "space_group": "P4/mmm", "property": "optical response and colour of a metal", "method": {"name": "r²SCAN", "program": "dft", "known_error": "In our tests on 21 metals, its reflectance near 633 nm missed the measured one by 4 percentage points in the median, but by 19 to 28 in copper, TiN and AuAl₂, and in an earlier test by 38 in VN."}, "notes": ["The spectrum is that of independent particles, without local fields or spin–orbit coupling. The free electrons' damping isn't calculated, but taken as 0.1 eV. The transitions between bands are smeared by 0.1 eV, and their lifetimes, which would smooth peaks and dips, are left out.", "A reflectance is a flat surface's at normal incidence, and the colour is that of its mirror reflection in daylight. They and ε are means over polarisations. The film is free-standing and has that mean ε, and the sunlight is AM1.5G. The sphere is far smaller than the wavelength, and a value for a range is a mean over photon energy.", "The lowest plasmon is taken as the first energy at which ε₁ rises through zero with an ε₂ under 2, or under 5 if that zero is sharp. The strongest peak of energy loss can lie far higher. Over 8 eV ε₁ often grazes zero, so the plasmon can be many eV wide, and another zero could have counted. Its energy hasn't been tested against measurement."], "structure": {"cell": {"a": 2.772, "c": 10.594}, "sites": [["Rh", "1a", 0, 0, 0], ["Rh", "2g", 0, 0, 0.3276], ["Ir", "1d", 0.5, 0.5, 0.5], ["Zn", "2h", 0.5, 0.5, 0.1602]], "relaxed_in": "r²SCAN", "starting_structure": "a calculated one from the Alexandria database"}, "values": {"unscreened_plasma_energy_of_free_electrons_eV": 5.52, "least_unscreened_plasma_energy_over_polarisations_eV": 4.22, "polarisation_of_plasmon_and_onset": "across c", "lowest_plasmon_eV": 22.14, "interband_onset_eV": null, "reflectance_percent": {"450 nm": 67, "550 nm": 68, "633 nm": 69, "650 nm": 68}, "permittivity_at_633_nm": {"ε1": -13, "ε2": 30}, "interband_ε2": {"0.5 eV": 134, "0.75 eV": 76, "1 eV": 61, "1.25 eV": 53, "1.5 eV": 39, "2 eV": 29, "3 eV": 15, "5 eV": 5.7}, "plasmonic_quality_−ε1/ε2_at_633_nm": 0.42, "colour_CIELAB": {"L*": 86, "a*": 0, "b*": 1, "C*": 1}, "sunlight_absorbed_by_an_opaque_piece_percent": 28, "daylight_through_a_10_nm_film_percent": 15, "width_of_hyperbolic_range_eV": 0.0, "absorption_of_a_small_sphere_in_water_um2_per_um3": {"400 to 700 nm": 11, "700 to 1350 nm": 2.8}, "mean_interband_ε2_from_800_to_2500_nm": 67}, "ground_state": {"method": "r²SCAN", "program": "dft", "energy_above_hull_meV_per_atom": 62, "magnetic_order": "none"}, "notes_on_the_results": {"notes": ["The free electrons' plasma energy is 5.52 eV (6.1 across c and 4.2 along c). The plasmon is given for light polarised across c, where the crystal conducts best. That polarisation's ε₁ first rises through zero at 7.82 eV, but with an ε₂ of 4.1 that is too damped to count as a plasmon. With such a loss a zero counts only if its width is under a fifth of its energy, and this one's width is 5.83 eV. The lowest zero that is sharp, or has little loss, is the plasmon at 22.14 eV.", "For light polarised across c, the ε₂ of the transitions between bands is already over 1 at 0.3 eV, the lowest energy that is looked at, so no onset is given. A clear window, in which it stays under 1 just above the plasmon, is looked for only where the plasmon lies under 5 eV.", "The absorption of a small sphere of it in water has no strong, clear peak between 0.5 and 5 eV, but rises to 93 μm² per μm³ by 5 eV. The sphere's plasmon needs ε₁ near −3.5 and a small ε₂.", "From 7.82 eV to 8 eV, the highest that is looked at, ε₁ is negative for one polarisation and positive for another. But to count as hyperbolic it has to be larger in size than ε₂ in both, and no such range is 0.05 eV wide. Within that stretch it comes nearest at 7.92 eV, where ε is 0.08 + 4.2i across c and −0.08 + 4.1i along c."]}, "run_times": {"this_property": ["r²SCAN single point with independent-particle optics (6 atoms, 726 k-points, 363-point k-mesh for the optics, 94 bands, k·p interpolation between the k-points): 64 s on 4 vCPUs (AMD EPYC)."]}}